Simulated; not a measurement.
{"formula": "Ba4Sr2Y3Sb3O18", "space_group": "P1", "property": "band gap under pressure", "method": {"name": "r²SCAN, from cells of slightly less and more volume with the shape and atoms relaxed, at 0 K", "program": "dft", "known_error": "In our tests of r²SCAN on nine mostly stiff crystals without moments, the gap's dE/d ln V was on average 1.0 eV from the measured one and its dE/dP 7 meV per GPa, though a soft crystal's error per GPa can be many times that."}, "notes": ["The slopes leave out spin–orbit coupling, which can change them.", "The remaining notes are on the crystal's structure and ground state.", "The gap in r²SCAN is typically 20 to 30% too narrow, by our tests."], "caution": "Some of these results are doubtful; see the notes after them.", "values": {"gap_slope_with_pressure_meV_per_GPa": null, "gap_slope_with_log_volume_eV": null, "least_direct_gap_slope_with_log_volume_eV": null, "hydrostatic_bulk_modulus_GPa": null}, "structure": {"cell": {"a": 5.931, "b": 5.92, "c": 13.259, "alpha": 102.81, "beta": 103.1, "gamma": 90.27}, "sites": [["Ba", "1a", 0, 0, 0], ["Ba", "1a", 0.168, 0.1702, 0.3337], ["Ba", "1a", 0.3379, 0.3349, 0.6692], ["Ba", "1a", 0.6695, 0.6676, 0.3343], ["Sr", "1a", 0.5076, 0.4965, 0.0002], ["Sr", "1a", 0.8459, 0.8268, 0.6638], ["Y", "1a", 0.2554, 0.7532, 0.5022], ["Y", "1a", 0.5846, 0.0825, 0.1659], ["Y", "1a", 0.92, 0.4161, 0.8342], ["Sb", "1a", 0.0844, 0.5824, 0.1657], ["Sb", "1a", 0.4211, 0.9173, 0.8343], ["Sb", "1a", 0.7546, 0.2537, 0.5027], ["O", "1a", 0.1871, 0.6871, 0.3241], ["O", "1a", 0.1668, 0.7151, 0.8498], ["O", "1a", 0.218, 0.1863, 0.8364], ["O", "1a", 0.3048, 0.3303, 0.1672], ["O", "1a", 0.3048, 0.8151, 0.6775], ["O", "1a", 0.3322, 0.786, 0.1463], ["O", "1a", 0.525, 0.0339, 0.9911], ["O", "1a", 0.5179, 0.035, 0.519], ["O", "1a", 0.5334, 0.5052, 0.502], ["O", "1a", 0.6264, 0.6522, 0.8411], ["O", "1a", 0.6533, 0.1503, 0.3444], ["O", "1a", 0.6793, 0.1037, 0.8111], ["O", "1a", 0.8401, 0.371, 0.182], ["O", "1a", 0.8539, 0.3698, 0.6595], ["O", "1a", 0.8649, 0.8352, 0.1657], ["O", "1a", 0.9774, 0.0041, 0.5074], ["O", "1a", 0.9956, 0.4684, 0.4863], ["O", "1a", 0.9701, 0.479, 0.0091]], "relaxed_in": "r²SCAN", "starting_structure": "a calculated one from the Materials Project"}, "ground_state": {"method": "r²SCAN", "program": "dft", "energy_above_hull_meV_per_atom": 12, "band_gap_eV": 4.73, "band_gap_with_spin_orbit_eV": 4.74, "magnetic_order": "none"}, "notes_on_the_results": {"notes": ["Under pressure the cell's shape doesn't follow smoothly, so the numbers that follow may be far off, and don't count as results. With 2% less and more volume (steps of 0.02 in ln V), and the shape and atoms relaxed, the pressure changes by +2.97 and −2.73 GPa, which is a bulk modulus of 142 GPa. Each 1% of volume changes a by 0.30%, b by 0.31% and c by 0.40%, and the angles too. The r²SCAN gap changes by +212 meV when squeezed and by −208 meV when stretched, so dE/d ln V is −10.50 eV and dE/dP is 73.7 meV per GPa. The least direct gap changes by +210 meV when squeezed and by −209 meV when stretched, so its dE/d ln V is −10.47 eV and its dE/dP is 73.5 meV per GPa.", "Its elastic constants didn't settle whether the structure is mechanically stable, and these results are for it with its symmetry kept."]}, "run_times": {"this_property": ["r²SCAN relaxation in a fixed cell, 11 runs (30 atoms, 120 k-points): from 91 s (3 steps) to 4.8 min (12 steps) on 16 vCPUs (AMD EPYC), summing to 32 min.", "r²SCAN single point with band energies, 3 runs (30 atoms, 32 k-points): from 28 s (bands at 56 k-points) to 28 s (bands at 57 k-points) on 16 vCPUs (AMD EPYC), summing to 84 s.", "Together these used 8.9 vCPU-hours."]}}